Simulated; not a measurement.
{"formula": "NbBO4", "space_group": "I4_1/amd", "property": "Seebeck coefficient against doping and temperature", "of": {"carriers": "holes"}, "method": {"name": "Boltzmann equation at a constant relaxation time, on r²SCAN's bands with spin–orbit coupling", "program": "The DFT code and BoltzTraP2 26.3.1"}, "notes": ["BoltzTraP2 interpolated the bands from 143 k-points that symmetry leaves distinct, and misses further points near the edges by about 1 meV.", "Each mass is that of one parabolic band with as many holes and the same conductivity or Seebeck coefficient.", "The values without an axis are for grains of all orientations side by side.", "While one sign of carrier conducts, the coefficient depends on how the relaxation time changes with energy, and not on its length. The second set of values has scattering in proportion to the density of states, which in doped crystals missed measurements by more, nearly always falling short, and sometimes had the wrong sign.", "Doping only moves the Fermi level in the static crystal's bands, which is crude at 10²¹ per cm³. Phonon drag and polarons are left out, and whether the crystal can be so doped or so heated isn't calculated.", "The remaining notes are on the crystal's structure and ground state.", "In a wide-gap oxide of Ti, V, Nb, Ta, Mo or W, the gap in r²SCAN is typically 0 to 15% below the measured edge of absorption, by our tests."], "caution": "Some of these results are doubtful; see the notes after them.", "structure": {"origin_choice": 2, "cell": {"a": 6.238, "c": 5.474}, "sites": [["Nb", "4a", 0, 0.75, 0.125], ["B", "4b", 0, 0.25, 0.375], ["O", "16h", 0, 0.0719, 0.2]], "relaxed_in": "r²SCAN", "starting_structure": "a measured one from the Crystallography Open Database"}, "values": {"net_doping_per_cm3": [1e+18, 1e+19, 1e+20, 1e+21], "seebeck_coefficient_microvolt_per_K": {"300 K": [636, 438, 243, 78], "600 K": [718, 519, 322, 141], "900 K": [772, 574, 376, 190]}, "seebeck_coefficient_with_scattering_by_density_of_states_microvolt_per_K": {"300 K": [601, 403, 212, 51], "600 K": [676, 478, 281, 96], "900 K": [719, 520, 323, 132]}, "seebeck_coefficient_by_axis_microvolt_per_K": {"a": {"300 K": [634, 436, 241, 73], "600 K": [710, 512, 315, 130], "900 K": [761, 562, 365, 178]}, "c": {"300 K": [646, 448, 256, 98], "600 K": [750, 552, 356, 177], "900 K": [812, 613, 416, 227]}}, "conductivity_over_relaxation_time_1e18_per_ohm_m_s": {"300 K": [0.014, 0.14, 1.4, 13], "600 K": [0.013, 0.13, 1.3, 12], "900 K": [0.012, 0.12, 1.2, 11]}, "conductivity_over_relaxation_time_by_axis_1e18_per_ohm_m_s": {"a": {"300 K": [0.018, 0.18, 1.7, 16], "600 K": [0.016, 0.16, 1.6, 14], "900 K": [0.014, 0.14, 1.4, 13]}, "c": {"300 K": [0.0065, 0.065, 0.65, 7.4], "600 K": [0.0073, 0.073, 0.74, 8.1], "900 K": [0.008, 0.081, 0.81, 8.6]}}, "fermi_level_below_the_valence_band_top_eV": {"300 K": [-0.13, -0.07, 0.0, 0.11], "600 K": [-0.31, -0.19, -0.07, 0.09], "900 K": [-0.51, -0.33, -0.15, 0.06]}, "conductivity_mass_in_electron_masses": {"300 K": [2.0, 2.0, 2.0, 2.2], "600 K": [2.2, 2.2, 2.2, 2.3], "900 K": [2.3, 2.3, 2.3, 2.5]}, "seebeck_mass_in_electron_masses": {"300 K": [3.0, 3.0, 3.0, 2.7], "600 K": [2.8, 2.8, 2.8, 2.8], "900 K": [2.9, 2.9, 2.9, 2.9]}, "highest_power_factor_over_relaxation_time_1e10_W_per_m_K2_s": {"300 K": 9.9, "600 K": 24, "900 K": 42}, "doping_at_that_power_factor_per_cm3": {"300 K": 3e+20, "600 K": 9e+20, "900 K": 1e+21}, "seebeck_coefficient_at_that_power_factor_microvolt_per_K": {"300 K": 154, "600 K": 146, "900 K": 190}, "gap_of_these_bands_eV": 3.11}, "ground_state": {"method": "r²SCAN", "program": "dft", "energy_above_hull_meV_per_atom": 0, "magnetic_order": "none"}, "notes_on_the_results": {"notes": ["The bands have a gap of 3.11 eV, against a gap of 3.11 eV without spin–orbit coupling.", "Within 0.3 eV of their top, the valence bands have maxima at a point near k = (0, 0, 0.21) (2 valleys). Here k is in the reciprocal axes of the conventional cell. Valleys with a barrier of under 15 meV between them count as one.", "The highest power factor is sought among the dopings of 10¹⁷ to 10²¹ per cm³ that give the coefficient the carriers' own sign, and leave the Fermi level within 0.5 eV of the gap. At 900 K it is still rising at one of those limits."], "on_the_method": {"known_error": "In our only tests with gaps over 1 eV in r²SCAN, on three oxides and TiCoSb, whose gaps reach 2.2 eV, it fell short of all 14 measured coefficients, typically by a third."}}, "run_times": {"this_property": ["r²SCAN+SOC single point with band energies, 2 runs (12 atoms, 5×5×5 k-mesh): 9 s (bands at 40 k-points) and 12 s (bands at 131 k-points) on 16 vCPUs (AMD EPYC).", "BoltzTraP2, band interpolation and Boltzmann transport (12 atoms, 12 bands, 143 irreducible k-points): 11 s on 4 vCPUs (Intel Xeon).", "BoltzTraP2, band interpolation and search for valleys (12 atoms, 12 bands, 143 irreducible k-points): 3 s on 4 vCPUs (Intel Xeon).", "Together these used 6.5 vCPU-minutes."]}}